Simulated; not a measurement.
{"formula": "CuAs2O6", "space_group": "C2/c", "property": "band gap and magnetic moments under pressure", "method": {"name": "r²SCAN, from cells of slightly less and more volume with the shape and atoms relaxed, at 0 K", "program": "dft", "known_error": "In our tests of r²SCAN on nine mostly stiff crystals without moments, the gap's dE/d ln V was on average 1.0 eV from the measured one and its dE/dP 7 meV per GPa, though a soft crystal's error per GPa can be many times that, and those tests say nothing of a magnet's slopes."}, "notes": ["The remaining notes are on the crystal's structure and ground state.", "r²SCAN can choose the wrong magnetic order, or give one to a crystal that really has none."], "caution": "Some of these results are doubtful; see the notes after them.", "structure": {"cell": {"a": 10.374, "b": 9.001, "c": 5.271, "beta": 111.12}, "sites": [["Cu", "4e", 0, 0.1022, 0.25], ["As", "8f", 0.218, 0.4011, 0.2546], ["O", "8f", 0.1101, 0.0789, 0.6311], ["O", "8f", 0.1439, 0.4966, 0.4563], ["O", "8f", 0.1552, 0.2324, 0.1987]], "relaxed_in": "r²SCAN", "starting_structure": "a calculated one from the Alexandria database"}, "values": {"gap_slope_with_pressure_meV_per_GPa": -14.4, "gap_slope_with_log_volume_eV": 0.91, "least_direct_gap_slope_with_log_volume_eV": 0.93, "log_moment_slope_with_log_volume": -0.16, "hydrostatic_bulk_modulus_GPa": 62.8}, "ground_state": {"method": "r²SCAN", "program": "dft", "energy_above_hull_meV_per_atom": 28, "band_gap_eV": 0.81, "magnetic_order": "antiferromagnetic"}, "notes_on_the_results": {"notes": ["With 2% less and more volume (steps of 0.02 in ln V), and the shape and atoms relaxed, in the same magnetic order, the pressure changes by +1.31 and −1.20 GPa, which is a bulk modulus of 62.8 GPa. Each 1% of volume changes a by 0.32%, b by 0.41% and c by 0.27%, and the angles too.", "The r²SCAN gap changes by −15 meV when squeezed and by +21 meV when stretched, so dE/d ln V is 0.91 eV and dE/dP is −14.4 meV per GPa.", "The least direct gap changes by −16 meV when squeezed and by +22 meV when stretched, so its dE/d ln V is 0.93 eV and its dE/dP is −14.9 meV per GPa.", "The integral of the spin density's size, which is 0.11 μB per atom, changes by +0.31% when squeezed and by −0.32% when stretched, so d ln m/d ln V is −0.16.", "In this method a strain lowers the structure's energy, so it is mechanically unstable, and these results are for it with its symmetry kept.", "A slope of under 1 eV in the volume is within the method's error, so even its sign is unsure.", "The remaining notes are on the crystal's structure and ground state.", "The crystal lies 28 meV per atom above another structure of this formula, one from Alexandria in space group C2/m.", "Without a U, the gap in r²SCAN of a compound with moments on an open d shell can be several times too narrow."]}, "run_times": {"this_property": ["r²SCAN relaxation in a fixed cell, 7 runs (18 atoms, 175 k-points, spin-polarised): from 31 s (2 steps) to 2.9 min (6 steps) on 16 vCPUs, summing to 10 min.", "r²SCAN single point with band energies, 3 runs (18 atoms, 175 k-points, bands at 60 k-points, spin-polarised): 27 to 30 s each on 16 vCPUs (AMD EPYC), summing to 87 s.", "Together these used 3.2 vCPU-hours."]}}